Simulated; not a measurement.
{"formula": "CaAgAsO4", "space_group": "Cmcm", "property": "spin–orbit splittings at the band edges", "method": {"name": "r²SCAN with spin–orbit coupling", "program": "dft", "known_error": "In our tests on 11 semiconductors with no atom heavier than tellurium, r²SCAN's split-off energies were typically 5% under the measured ones (in Carrier and Wei, arXiv:cond-mat/0403409), while its gaps are usually too narrow, and its spin splittings have had only one test against measurement (Sakano et al., arXiv:1205.3005)."}, "notes": ["The bands, and so the gap, were made self-consistent with spin–orbit coupling, with no atom moved.", "The crystal has an inversion, which with time reversal keeps every level twofold, so no band's spins are split.", "Coordinates of k are in the reciprocal axes of the conventional cell.", "The remaining notes are on the crystal's structure and ground state.", "r²SCAN puts Cu's and Ag's filled d levels too high, so such a compound's gap is typically 0.8 to 1.5 eV too narrow, and can close."], "structure": {"cell": {"a": 5.834, "b": 9.414, "c": 7.067}, "sites": [["Ag", "4c", 0, 0.3139, 0.25], ["Ca", "4a", 0, 0, 0], ["As", "4c", 0, 0.6531, 0.25], ["O", "8f", 0, 0.2415, 0.5581], ["O", "8g", 0.2337, 0.5437, 0.25]], "relaxed_in": "r²SCAN", "starting_structure": "a calculated one from the Materials Project"}, "values": {"r²SCAN_gap_without_the_coupling_eV": 1.91, "r²SCAN_gap_with_the_coupling_eV": 1.89, "valence_top_at": "near k = (0.04, 1, 0.46)", "conduction_bottom_at": "Γ", "valence_spin_splitting_meV": 0, "valence_spin_splitting_coefficient_α_eV_Å": 0, "conduction_spin_splitting_meV": 0, "conduction_spin_splitting_coefficient_α_eV_Å": 0}, "ground_state": {"method": "r²SCAN", "program": "dft", "energy_above_hull_meV_per_atom": 0, "magnetic_order": "none"}, "notes_on_the_results": {"notes": ["Without the coupling, neither edge is a threefold level that lies clear of the other bands, so no split-off energy is given."]}, "run_times": {"this_property": ["r²SCAN+SOC single point with band energies (14 atoms, 48 k-points, with a search for the band edges over many further k-points): 14 s on 16 vCPUs (AMD EPYC)."]}}